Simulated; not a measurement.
{"formula": "Rh3Zn7", "space_group": "C2/m", "property": "relaxed structure and formation energy", "method": {"name": "r²SCAN", "program": "dft", "known_error": "On alloys and other crystals with few anions or none in our tests, it missed measured formation enthalpies by 0.05 eV per atom and volumes by 1.5% on average. Its competing phases and elements may have used any of our builds. Put on one zero, their energies agreed within 0.13 meV per atom in nine of ten, but about one magnetic run in fifty ended in another state."}, "notes": ["A learned potential took the relaxation's first steps, and DFT finished it. No distortion of lower symmetry was looked for, except any that an order of spins or orbitals brings, so the crystal may be unstable against one.", "The hull is built from a list of measured and predicted phases of these elements, in the same method. Most of those were relaxed by a learned potential and then loosely by DFT, which in a few left the potential's cell as it was.", "In our tests the cohesive energies of 22 transition metals missed by 0.4 eV per atom on average, and a compound carries its elements' errors in proportion.", "The states at the Fermi level are averaged over about 0.1 eV.", "A label such as Rh1 counts that element's sites, in the structure's order.", "The formation energy is relative to fcc Rh and hcp Zn.", "Our list of phases has no other structure of this formula, so none was compared."], "structure": {"cell": {"a": 13.651, "b": 3.844, "c": 5.253, "beta": 101.72}, "sites": [["Rh", "2a", 0, 0, 0], ["Rh", "4i", 0.1883, 0, 0.6118], ["Zn", "2c", 0, 0, 0.5], ["Zn", "4i", 0.2042, 0, 0.1212], ["Zn", "4i", 0.3912, 0, 0.6926], ["Zn", "4i", 0.4019, 0, 0.189]], "relaxed_in": "r²SCAN", "before_relaxation": {"source": "a calculated one from the Alexandria database", "space_group": "C2/m", "cell": {"a": 13.88, "b": 3.88, "c": 5.329, "beta": 101.9}, "sites": [["Rh", "2a", 0, 0, 0], ["Rh", "4i", 0.1885, 0, 0.6113], ["Zn", "2c", 0, 0, 0.5], ["Zn", "4i", 0.2042, 0, 0.1203], ["Zn", "4i", 0.3914, 0, 0.6935], ["Zn", "4i", 0.402, 0, 0.1899]]}}, "values": {"formation_energy_eV_per_atom": -0.403, "energy_above_hull_meV_per_atom": 14, "cohesive_energy_eV_per_atom": 3.06, "band_gap_eV": 0.0, "states_at_fermi_level_per_eV_per_atom": 0.26, "unenhanced_sommerfeld_coefficient_mJ_per_K2_per_mol_of_atoms": 0.62, "density_g_per_cm3": 9.43, "volume_Å3_per_atom": 13.5, "magnetic_order": "none", "dimensions_of_bonding": 3, "is_polar": false, "nearest_neighbours_Å": {"Rh–Zn": 2.52, "Zn–Zn": 2.58}, "neighbours": {"Rh1": "12 Zn at 2.63 to 2.74 Å [cuboctahedron]", "Rh2": "10 Zn at 2.52 to 2.72 Å and 2 Rh at 2.95 Å [cuboctahedron]", "Zn1": "4 Rh (2 at 2.52 and 2 at 2.63 Å) and 8 Zn (4 at 2.70 and 4 at 2.74 Å) [cuboctahedron]", "Zn2": "7 Zn (2 at 2.62, 1 at 2.65 and 4 at 2.74 Å) and 5 Rh (1 at 2.63, 3 at 2.64 and 1 at 2.73 Å) [cuboctahedron]", "Zn3": "7 Zn at 2.58 to 2.77 Å and 5 Rh (2 at 2.59, 1 at 2.72 and 2 at 2.74 Å) [cuboctahedron]", "Zn4": "8 Zn at 2.58 to 2.77 Å and 4 Rh (2 at 2.61 and 2 at 2.65 Å) [cuboctahedron]"}, "lowest_mixture_of_other_formulas": [{"formula": "Rh2Zn5", "space_group": "Pbam", "share_of_atoms": 0.7, "formation_energy_eV_per_atom": -0.411, "structure_is_by_analogy": true}, {"formula": "RhZn2", "space_group": "Cmcm", "share_of_atoms": 0.3, "formation_energy_eV_per_atom": -0.428, "structure_is_from": "Alexandria"}], "energy_above_that_mixture_meV_per_atom": 14}, "notes_on_the_results": {"notes": ["The relaxed crystal is itself among the listed phases, one from Alexandria.", "No lower state came from starting with parallel spins."]}, "run_times": {"relaxation_and_ground_state": ["The learned potential PET-MAD, first guess at the structure, which DFT may not use (10 atoms): 13 s on 4 vCPUs (AMD EPYC).", "r²SCAN single point, 2 runs (10 atoms): 13 s (240 k-points, light settings) and 16 s (72 k-points, spin-polarised) on 4 vCPUs (AMD EPYC).", "r²SCAN single point, 3 runs (10 atoms): from 8 s (240 k-points, spin-polarised, light settings) to 13 s (756 k-points) on 16 vCPUs (AMD EPYC), summing to 30 s.", "r²SCAN relaxation, 2 runs (10 atoms, 5 steps): 11 s (280 k-points) and 23 s (756 k-points) on 16 vCPUs (AMD EPYC).", "r²SCAN single point with band energies (10 atoms, 360 k-points, bands at 432 k-points): 16 s on 16 vCPUs (AMD EPYC).", "Together these used 24 vCPU-minutes."]}}